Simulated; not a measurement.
{"formula": "K5Cr2S6", "space_group": "Cc", "property": "relaxed structure and formation energy", "method": {"name": "r²SCAN+rVV10", "program": "dft", "known_error": "On compounds with a large volume per atom in our tests, it missed measured formation enthalpies by 0.06 eV per atom and volumes by 1.7% on average. Its competing phases and elements may have used any of our builds. Put on one zero, their energies agreed within 0.13 meV per atom in nine of ten, but about one magnetic run in fifty ended in another state."}, "notes": ["A learned potential took the relaxation's first steps, and DFT finished it. No distortion of lower symmetry was looked for, except any that an order of spins or orbitals brings, so the crystal may be unstable against one.", "The hull is built from a list of measured and predicted phases of these elements, in the same method. Most of those were relaxed by a learned potential and then loosely by DFT, which in a few left the potential's cell as it was.", "In our tests the cohesive energies of 22 transition metals missed by 0.4 eV per atom on average, and a compound carries its elements' errors in proportion.", "A label such as K1 counts that element's sites, in the structure's order.", "The formation energy is relative to bcc K, antiferromagnetic bcc Cr and orthorhombic S₈.", "Our list of phases has no other structure of this formula, so none was compared.", "Without a U, the gap in r²SCAN+rVV10 of a compound with moments on an open d shell can be several times too narrow.", "r²SCAN+rVV10 can choose the wrong magnetic order, or give one to a crystal that really has none."], "structure": {"cell": {"a": 12.16, "b": 7.667, "c": 16.495, "beta": 101.29}, "sites": [["K", "4a", 0, 0.0979, 0], ["K", "4a", 0.1086, 0.2644, 0.7202], ["K", "4a", 0.1571, 0.3671, 0.4701], ["K", "4a", 0.2116, 0.2601, 0.2169], ["K", "4a", 0.3221, 0.0986, 0.9492], ["Cr", "4a", 0.3898, 0.1361, 0.6548], ["Cr", "4a", 0.4355, 0.3653, 0.7951], ["S", "4a", 0.015, 0.4578, 0.0826], ["S", "4a", 0.0981, 0.0368, 0.3481], ["S", "4a", 0.2224, 0.0472, 0.5917], ["S", "4a", 0.308, 0.4601, 0.8592], ["S", "4a", 0.3868, 0.4318, 0.6613], ["S", "4a", 0.4439, 0.0775, 0.7953]], "relaxed_in": "r²SCAN+rVV10", "before_relaxation": {"source": "a calculated one from the Alexandria database", "space_group": "C2/c", "cell": {"a": 12.445, "b": 7.829, "c": 16.214, "beta": 102.6}, "sites": [["K", "4e", 0, 0.1192, 0.25], ["K", "8f", 0.0642, 0.2399, 0.9986], ["K", "8f", 0.159, 0.4132, 0.7238], ["Cr", "8f", 0.2294, 0.3507, 0.4326], ["S", "8f", 0.0658, 0.4419, 0.3753], ["S", "8f", 0.1475, 0.0573, 0.6354], ["S", "8f", 0.2233, 0.0646, 0.4326]]}}, "values": {"formation_energy_eV_per_atom": -1.191, "energy_above_hull_meV_per_atom": 70, "cohesive_energy_eV_per_atom": 3.54, "band_gap_eV": 0.47, "gap_is_direct": false, "least_direct_gap_eV": 0.5, "density_g_per_cm3": 2.17, "volume_Å3_per_atom": 29.0, "magnetic_order": "antiferromagnetic", "kind_of_order_is_decided_in_this_method": true, "net_moment_μB_per_formula_unit": 0.0, "dimensions_of_bonding": 3, "is_polar": true, "nearest_neighbours_Å": {"Cr–S": 2.14, "K–S": 3.04}, "neighbours": {"K1 and K5": "5 S at 3.04 to 3.23 Å", "K2 and K3": "6 S at 3.08 to 3.81 Å [more S from 3.91 Å]", "K4": "7 S (5 at 3.15 to 3.42 and 2 at 3.86 to 3.93 Å) and 1 K at 3.86 Å [1 more S at 4.15 Å]", "Cr1": "4 S at 2.21 to 2.32 Å and 1 Cr at 2.87 Å [CrS₄ tetrahedron, angles 99 to 118°]", "Cr2": "4 S at 2.14 to 2.23 Å and 1 Cr at 2.87 Å [CrS₄ tetrahedron, angles 104 to 112°]", "S1, S2, S3 and S4": "1 Cr at 2.14 to 2.23 Å and 5 K at 3.04 to 3.35 Å", "S5 and S6": "2 Cr at 2.21 to 2.32 Å (79° apart) and 5 K at 3.18 to 3.93 Å"}, "shortest_distances_of_other_pairs_Å": {"K–Cr": 3.72}, "lowest_mixture_of_other_formulas": [{"formula": "K4CrS4", "space_group": "P4_2/nmc", "share_of_atoms": 0.692, "formation_energy_eV_per_atom": -1.253, "structure_is_from": "Alexandria"}, {"formula": "KCrS2", "space_group": "R-3m", "share_of_atoms": 0.308, "formation_energy_eV_per_atom": -1.281, "structure_is_from": "the Materials Project"}], "energy_above_that_mixture_meV_per_atom": 70}, "notes_on_the_results": {"notes": ["The crystal's relaxation began in space group C2/c with 26 atoms in the primitive cell, and didn't keep that symmetry.", "Through its 4 S, each Cr shares an edge with 1 Cr. That count leaves out K.", "Against the structure on which the magnetic orders were first compared, the lowest one's relaxation shifts atoms by up to 0.10 Å.", "The band gap is indirect, from the zone-boundary point k = (0.5, 0.5, 0) to the zone-boundary point k = (1, 0, −0.5). The least direct gap lies at the zone-boundary point k = (1, 0, −0.5). Here k is in the reciprocal axes of the conventional cell."]}, "run_times": {"relaxation_and_ground_state": ["The learned potential PET-OMat, first guess at the structure, which DFT may not use (26 atoms): 15 s on 4 vCPUs (Intel Xeon).", "r²SCAN+rVV10 single point, 37 runs: from 6 s (26 atoms, 24 k-points, spin-polarised, light settings) to 97 s (26 atoms, 54 k-points, spin-polarised) on 16 vCPUs, summing to 20 min.", "r²SCAN+rVV10 relaxation, 8 runs (26 atoms, spin-polarised): from 35 s (30 k-points, 2 steps) to 3.2 min (54 k-points, 5 steps) on 16 vCPUs, summing to 12 min.", "r²SCAN+rVV10 single point with band energies, 2 runs (26 atoms, 54 k-points, spin-polarised): 3.7 min (bands at 68 k-points) and 4.7 min (bands at 127 k-points) on 16 vCPUs (Intel Xeon).", "Together these used 11 vCPU-hours."]}}